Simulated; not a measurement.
{"fragment": "CH", "formula": "CH", "face": "Al₃Sc(111)", "about": "Part of a network of reactions for the thermal atomic layer deposition of Al3Sc on itself. The slab was cut from the crystal at rev-vdW-DF2's lattice (a = 4.094 Å), and is 7.3 Å thick, with its lowest 50% of atoms held and Al and Sc outermost. In rev-vdW-DF2 it had the lowest surface energy of 9 endings of 5 low-index faces that aren't polar, each in its smallest cell, at chemical potentials midway between those of the film's equilibria with its two neighbouring solids. In rev-vdW-DF2's tests of this slab with Cl, CO and an adatom, a finer k-mesh than the energies' moved an energy of adsorption by up to 0.03 eV (2.3%), a wider cell (where the site was the same) by 0.04 eV (2.8%), and more held layers by 0.11 eV (7.6%), where the percentages are of those energies' mean size.", "method": "Plane-wave PAW DFT. rev-vdW-DF2 made the structures and vibrations, from starts that learned potentials proposed, and r²SCAN+rVV10, optB88-vdW and RPBE are single points on those structures. optB88-vdW is close kin to rev-vdW-DF2, so their agreement shows little, and RPBE has no dispersion, so it binds large fragments too weakly. A star marks what is adsorbed. Each fragment is alone in its cell on a clean face, where a film that grows is crowded and rough. Energies are electronic, with no zero-point energy unless they say so. The slab is Al48Sc16, with its lowest 32 atoms held, in a cell of 1.16 nm² by 22.5 Å, with a dipole correction. Its k-mesh is 2×2 shifted for structures and 3×3 shifted for energies, which are extrapolated from a Gaussian smearing of 0.2 eV. Each energy had a search for lower electronic states. rev-vdW-DF2's also tested for a magnet, and the other methods have spin only where it found one. Free molecules and solids were relaxed in rev-vdW-DF2 too, in cells and meshes of their own, and each method has one cutoff for them and the slab. Atoms count as bonded within 1.22 times the sum of their covalent radii plus 0.1 Å, and hollows of different stacking aren't told apart. Wavenumbers are with the slab held still, so by the reduced mass the stretch of a bond to one of its atoms is too low, by up to about half where that atom is much the lighter.", "search": "The learned potential PET-MAD relaxed 32 starts, which were made by docking it at random sites. It then tried 16 changes to the lowest. Another learned potential relaxed 48 more starts. DFT relaxed 4 of the proposed structures.", "known_errors": ["Against 9 binding energies of H, O and small molecules on Ru, Rh and Ir, derived from measurements, the mean absolute error was 0.33 eV (29% of the mean size) in rev-vdW-DF2, 0.49 (43%) in r²SCAN+rVV10, 0.33 (29%) in optB88-vdW and 0.29 (25%) in RPBE. In rev-vdW-DF2, all of them were too strong. RPBE's error is mostly that of NH₃ and two alkanes, which it binds too weakly or not at all. In rev-vdW-DF2, 7 differences between them of over 0.2 eV (0.61 on average) were 25% off, and 100% had the right sign. So rev-vdW-DF2 missed our pass mark (0.2 eV and 25%, with differences under 50% off and 85% right in sign). Trends between faces are barely tested. No measured case had a halogen, a precursor or a large ligand, or was on Mo or a compound.", "A random 75 early fragments were searched again, about three times as hard and from another seed. In rev-vdW-DF2 that found a state over 0.1 eV lower (3% of a mean formation energy) in 6 of them, by at most 0.8 eV. The larger ones among them had had about 50 to 65 starts on PET-MAD, where later ones have 112."], "formation_energy_eV": {"reaction": "CH4(g) → CH* + 1.5 H2(g)", "rev-vdW-DF2": 1.3, "r²SCAN+rVV10": 1.31, "optB88-vdW": 1.21, "RPBE": 1.73, "range": "0.52 eV, 37% of their mean size (0.10 eV without RPBE)", "signs": "agree"}, "in_rev-vdW-DF2": {"bonded": "C to 3 Al and 1 Sc", "bonds_to_the_slab_Å": {"C1–Al(s)": [2.04, 2.04, 2.05], "C1–Sc(s)": [2.72]}, "own_bonds_Å": {"C1–H2": 1.11}, "bader_charge_e": -2.04, "bader_charges_e": {"C1": -2.09, "H2": 0.05}, "work_function_eV": {"clean": 4.43, "with_it": 4.2}, "d_band_centre_of_the_bonded_atoms_when_clean_eV": 1.92, "largest_move_of_a_slab_atom_Å": 0.34, "wavenumbers_cm-1": "303 417 421 648 653 2923", "poses_and_their_eV_above_it_on_the_structures_mesh": [["C to 2 Al and 1 Sc", -0.02], ["C to 3 Al and 1 Sc", 0.0], ["C to 3 Al", 0.09], ["C to 2 Al and 1 Sc", 0.11]], "structure_Å": "C1 0.00 0.00 0.33; H2 0.01 -0.01 1.43; Sc(s) -0.01 0.00 -2.39; Al(s) -0.01 -1.98 -0.17; Al(s) -1.72 0.99 -0.17; Al(s) 1.71 1.00 -0.17"}, "run_times": ["a search for a fragment's poses with the learned potential PET-MAD (66 atoms): 103 s on 16 vCPUs (AMD EPYC).", "relaxations with a learned potential, and not DFT (66 atoms): 5 s on one shared H100.", "rev-vdW-DF2 relaxation of a slab, 5 runs (64 to 66 atoms): 17 to 63 s each on 16 vCPUs (AMD EPYC).", "rev-vdW-DF2 single point on a slab, with a search for lower electronic states, 4 runs (64 to 66 atoms): 12 to 163 s each on 16 vCPUs (AMD EPYC).", "r²SCAN+rVV10 single point on a slab, with a search for lower electronic states, 2 runs (64 to 66 atoms): 69 to 97 s each on 16 vCPUs (AMD EPYC).", "optB88-vdW single point on a slab, with a search for lower electronic states, 2 runs (64 to 66 atoms): 26 to 29 s each on 16 vCPUs (AMD EPYC).", "RPBE single point on a slab, with a search for lower electronic states, 2 runs (64 to 66 atoms): 25 to 28 s each on 16 vCPUs (AMD EPYC).", "rev-vdW-DF2 force constants of an adsorbate by finite differences in the DFT code (66 atoms): 115 s on 16 vCPUs (AMD EPYC)."]}